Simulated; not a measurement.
{"fragment": "CH3CH2CH2", "formula": "C3H7", "face": "NiAl(100)", "about": "Part of a network of reactions for the thermal atomic layer deposition of NiAl on itself. The slab was cut from the crystal at rev-vdW-DF2's lattice (a = 2.881 Å), and is 8.6 Å thick, with its lowest 57% of atoms held and Al outermost. In rev-vdW-DF2 its surface energy is 26% above that of the lowest face that was tried, (110), at chemical potentials midway between those of the film's equilibria with its two neighbouring solids. In rev-vdW-DF2's tests of this slab with Cl, CO and an adatom, a finer k-mesh than the energies' moved an energy of adsorption by up to 0.02 eV (1.4%), a wider cell (where the site was the same) by 0.007 eV (0.4%), and more held layers by 0.03 eV (1.9%), where the percentages are of those energies' mean size.", "method": "Plane-wave PAW DFT. rev-vdW-DF2 made the structures and vibrations, from starts that learned potentials proposed, and r²SCAN+rVV10, optB88-vdW and RPBE are single points on those structures. optB88-vdW is close kin to rev-vdW-DF2, so their agreement shows little, and RPBE has no dispersion, so it binds large fragments too weakly. A star marks what is adsorbed. Each fragment is alone in its cell on a clean face, where a film that grows is crowded and rough. Energies are electronic, with no zero-point energy unless they say so. The slab is Al48Ni36, with its lowest 48 atoms held, in a cell of 1.00 nm² by 27.5 Å, with a dipole correction. Its k-mesh is 2×2 shifted for structures and 3×3 shifted for energies, which are extrapolated from a Gaussian smearing of 0.2 eV. Each energy had a search for lower electronic states. rev-vdW-DF2's also tested for a magnet, and the other methods have spin only where it found one. Free molecules and solids were relaxed in rev-vdW-DF2 too, in cells and meshes of their own, and each method has one cutoff for them and the slab. Atoms count as bonded within 1.22 times the sum of their covalent radii plus 0.1 Å, and hollows of different stacking aren't told apart. Wavenumbers are with the slab held still, so by the reduced mass the stretch of a bond to one of its atoms is too low, by up to about half where that atom is much the lighter.", "search": "The learned potential PET-MAD relaxed 112 starts, which were made by docking it at random sites. It then tried 64 changes to the lowest. Another learned potential relaxed 144 more starts. DFT relaxed 5 of the proposed structures.", "known_errors": ["Against 9 binding energies of H, O and small molecules on Ru, Rh and Ir, derived from measurements, the mean absolute error was 0.33 eV (29% of the mean size) in rev-vdW-DF2, 0.49 (43%) in r²SCAN+rVV10, 0.33 (29%) in optB88-vdW and 0.29 (25%) in RPBE. In rev-vdW-DF2, all of them were too strong. RPBE's error is mostly that of NH₃ and two alkanes, which it binds too weakly or not at all. In rev-vdW-DF2, 7 differences between them of over 0.2 eV (0.61 on average) were 25% off, and 100% had the right sign. So rev-vdW-DF2 missed our pass mark (0.2 eV and 25%, with differences under 50% off and 85% right in sign). Trends between faces are barely tested. No measured case had a halogen, a precursor or a large ligand, or was on Mo or a compound.", "A random 75 early fragments were searched again, about three times as hard and from another seed. In rev-vdW-DF2 that found a state over 0.1 eV lower (3% of a mean formation energy) in 6 of them, by at most 0.8 eV. The larger ones among them had had about 50 to 65 starts on PET-MAD, where later ones have 112."], "formation_energy_eV": {"reaction": "3 CH4(g) → CH3CH2CH2* + 2.5 H2(g)", "rev-vdW-DF2": 0.98, "r²SCAN+rVV10": 1.14, "optB88-vdW": 0.9, "RPBE": 1.78, "range": "0.88 eV, 73% of their mean size (0.24 eV without RPBE)", "signs": "agree"}, "in_rev-vdW-DF2": {"bonded": "C to 1 Al", "bonds_to_the_slab_Å": {"C1–Al(s)": [2.01]}, "own_bonds_Å": {"C1–C4": 1.53, "C4–C7": 1.53}, "bader_charge_e": -0.76, "bader_charges_e": {"C1": -0.64, "C4": 0.05, "C7": 0.03}, "work_function_eV": {"clean": 4.22, "with_it": 4.09}, "largest_move_of_a_slab_atom_Å": 0.22, "structure_Å": "C1 0.00 0.00 2.23; H2 -0.41 -0.99 2.51; H3 1.01 0.05 2.67; C4 -0.88 1.10 2.82; H5 -0.40 2.09 2.67; H6 -1.84 1.16 2.25; C7 -1.23 0.90 4.29; H8 -1.77 -0.04 4.44; H9 -1.87 1.72 4.67; H10 -0.32 0.87 4.91; Al(s) 0.16 0.01 0.22"}, "run_times": ["a search for a fragment's poses with the learned potential PET-MAD (94 atoms): 715 s on 16 vCPUs (Intel Xeon).", "relaxations with a learned potential, and not DFT (94 atoms): 17 s on one shared H100.", "rev-vdW-DF2 relaxation of a slab, 6 runs (84 to 94 atoms): 53 to 297 s each on 16 vCPUs (AMD EPYC, Intel Xeon).", "rev-vdW-DF2 single point on a slab, with a search for lower electronic states, 3 runs (84 to 94 atoms): 37 to 278 s each on 16 vCPUs (AMD EPYC, Intel Xeon).", "r²SCAN+rVV10 single point on a slab, with a search for lower electronic states, 2 runs (84 to 94 atoms): 130 to 327 s each on 16 vCPUs (AMD EPYC, Intel Xeon).", "optB88-vdW single point on a slab, with a search for lower electronic states, 2 runs (84 to 94 atoms): 57 to 73 s each on 16 vCPUs (Intel Xeon).", "RPBE single point on a slab, with a search for lower electronic states, 2 runs (84 to 94 atoms): 44 to 46 s each on 16 vCPUs (AMD EPYC, Intel Xeon).", "rev-vdW-DF2 force constants of an adsorbate by finite differences in the DFT code, 2 runs (94 atoms): 522 to 1,552 s each on 16 vCPUs (Intel Xeon)."]}